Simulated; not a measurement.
{"formula": "Mo5Si3", "space_group": "I4/mcm", "property": "the formation energy and the cohesive energy", "method": {"name": "the RPA on formation and cohesion, starting from the crystal as relaxed in r²SCAN", "program": "VASP 6.6.1", "as_run": ["VASP calculated the energy by the RPA, with exact exchange, on r²SCAN's orbitals, for the structure that r²SCAN relaxed, and moved no atom."], "by_quantity": ["formation energy, cohesive energy: RPA"], "in_general": "Exact exchange plus correlation in the random-phase approximation (RPA), on r²SCAN's orbitals, for the relaxed crystal, its elements and most free atoms, without vibrations. It takes metals and magnets. In our tests it missed 41 measured formation enthalpies by 0.05 eV per atom on average, and r²SCAN by 0.07. Twelve light insulators' cohesive energies were 0.1 to 0.4 eV per atom below the measurements in Goldzak et al. (2022). VASP gives the exchange and correlation energies. In a second check, our DFT code repeats them for the crystal and most elements, but no free atom. Our own scripts combine and extrapolate runs with several cutoffs, k-meshes, boxes and frozen cores.", "caveats": ["The error is judged from the changes with the k-mesh and from tests against a second program. The cohesive energy's error also has an allowance for the free atoms, which is largest, and partly a guess, for an open d shell. Both errors leave out the RPA's own error.", "The RPA's orbitals, r²SCAN's and not PBEsol's, were chosen here partly because they matched measured energies and volumes slightly better, in tests that may have included this crystal."]}, "notes": ["VASP calculated the energy by the RPA, with exact exchange, on r²SCAN's orbitals, for the structure that r²SCAN relaxed, and moved no atom.", "The exact exchange has a correction for the frozen outer core of Si, from separate runs with and without those shells in the valence.", "The error is judged from the changes with the k-mesh and from tests against a second program. The cohesive energy's error also has an allowance for the free atoms, which is largest, and partly a guess, for an open d shell. Both errors leave out the RPA's own error. Between two forms of one formula the elements cancel, which usually leaves an error of 0.01 to 0.025 eV per atom. The calculations went as far as 64 k-points for Mo₅Si₃, with reduced cutoffs on the finest mesh."], "values": {"formation_energy_by_the_RPA_in_eV_per_atom": -0.36, "cohesive_energy_by_the_RPA_in_eV_per_atom": 6.0}, "structure": {"cell": {"a": 9.64, "c": 4.895}, "sites": [["Mo", "4b", 0, 0.5, 0.25], ["Mo", "16k", 0.0768, 0.2239, 0], ["Si", "4a", 0, 0, 0.25], ["Si", "8h", 0.1672, 0.6672, 0]], "relaxed_in": "r²SCAN", "starting_structure": "a measured one from the Crystallography Open Database"}, "notes_on_the_results": {"notes": ["Formation energy by the RPA: −0.36 ± 0.03 eV per atom, from bcc Mo (space group Im-3m) and Si (space group Fd-3m), whose energies were found beforehand. Solid Mo and Si are as r²SCAN+rVV10 relaxed them.", "r²SCAN itself gives a formation energy of −0.399 eV per atom.", "Cohesive energy by the RPA: 6.00 ± 0.08 eV per atom, from free atoms, without zero-point motion. For comparison, it gives 6.34 for bcc Mo and 4.46 for Si, in eV per atom.", "r²SCAN itself gives a cohesive energy of 5.67 eV per atom. On the same structure as the RPA, exact exchange alone gives 0.1 eV per atom."], "on_the_method": {"uncertainty_of_the_calculation": {"formation energy": "0.03 eV per atom", "cohesive energy": "0.08 eV per atom"}}}, "run_times": {"this_calculation": ["Choice of k-meshes: 1 s on 4 vCPUs (AMD EPYC).", "VASP, r²SCAN ground state (16 atoms, 648 k-points): 6.8 min on 16 vCPUs (AMD EPYC).", "VASP, RPA@r²SCAN total energy with its ground state (16 atoms, 2×2×2 k-mesh, 460 eV cutoff, all bands, 307 eV response cutoff): 3.6 h on 32 vCPUs (AMD EPYC).", "VASP, EXX@r²SCAN energy with its ground state, 2 runs (16 atoms, 4 k-points): 2.9 to 4.7 min each on 16 vCPUs (Intel Xeon).", "VASP, RPA@r²SCAN total energy at reduced cutoffs with its ground state, 3 runs (16 atoms, 380 eV cutoff, bands to 220 eV, 150 eV response cutoff): from 8.7 min (2×2×2 k-mesh) to 4.4 h (4×4×4 k-mesh) on 32 vCPUs (AMD EPYC), summing to 5.2 h.", "Together these used 285 vCPU-hours."]}}